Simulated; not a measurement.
{"step": "N–H → bare N + H on a nearby anion", "site": "a dangling bond on N, backed by three Si", "place": "5.2 Å into the amorphous Si₃N₄ from interface 1, Si(111) under Si₃N₄", "stack": "Si₃N₄ on Si(111)", "model": "The clean cell has 280 atoms and is 11.5 × 13.3 Å in the plane. It repeats 15 Å of Si and 12 Å of amorphous Si₃N₄, with no vacuum. In the plane the Si has r²SCAN's lattice constant (a = 5.444 Å). The film is one small network of about 2.8 g/cm³, which stands in for the glass. 15% of its atoms are H, which its band edges and permittivity leave out. The channel's atoms with one, two and three bonds to N number 11, 0 and 0 at interface 1, and 11, 0 and 0 at interface 2. The cell has one twofold N atom and one fourfold N atom. The cell is one of 48 networks that were annealed by switching bonds under a model of springs, with 25 H atoms on chosen sorts of site. The learned potential PET-MAD relaxed the lowest, and r²SCAN chose among eight for a low energy, a clean gap, a small field in the channel and a usual density. The cell was aged until 47 anneals and pushes with PET-MAD proposed nothing that r²SCAN put 0.01 eV lower. r²SCAN then relaxed its atoms and its period. A real interface has many local structures, and this is only one.", "method": "Plane-wave PAW DFT in our DFT code, with waves that fade out about a cutoff of 510 eV and end at 561, the one k-point (¼, ¼, ¼) and 0.01 eV of Gaussian smearing. A model of springs sketched routes for this step, with its possible partners and the sides from which they meet. A learned potential followed those, and proposed 4 routes. The meta-GGA r²SCAN took a single point at each one's top, and relaxed the ends of the lowest 1, with all atoms free in a fixed lattice. It ran a climbing-image nudged elastic band of five inner images on 1 of them. The screened hybrid HSE06 then relaxed that route's ends and band again. The values in the double range-separated hybrid HISS are single points on HSE06's structures. The values in the GGA RPBE are single points on r²SCAN's structures. The periodic images of each stage's fitted dipole are removed by this study's own model of layered dielectrics. Every functional's start, top and end were solved with a search for lower electronic states. This is one step at one site of one model, and another mechanism can be lower. The energies have no vibrations, tunnelling or temperature.", "known_errors": "Against 10 measured activation energies of H₂'s reaction with dangling bonds and of the H's loss, with zero-point terms, HSE06 was 0.35 eV off on average (16% of their size). That missed our marks, but beat predicting no change between like cases. The others' mean misses were: HISS 0.36 eV (17%), r²SCAN 0.39 eV (18%). At the Si and Ge of a channel, its barriers counted from H₂ in the gas were on average 0.33 eV too low (21%), and its energies to free an H atom 0.48 eV too high (18%). Some of the measured barriers count from H₂ dissolved in the oxide, which could move that first error by 0.1 eV (6%) either way. Those are all in Si, SiGe, SiC or SiO₂, and no other material's, passivant's or step's energy was checked. In 162 cases drawn at random, a wider search from another seed found a top over 0.1 eV lower in r²SCAN for 11, by up to 1.05 eV (65% of its barrier). In 124 cases, VASP's r²SCAN barrier on the same structures differed by 0.01 eV on average (0.9%).", "conventions": "The reaction energy is the end's less the start's. Each is this route's own local minimum, with the reactants or the products side by side, and their lowest form can lie well under it. Atoms keep their numbers in the clean stack, but for added ones and the site's own H, which follow those, and z runs across the layers. Each near atom is given in one periodic image, so a bond may cross the cell's edge. An IAO charge is an atom's charge in our DFT code's intrinsic atomic orbitals.", "bonds_in_HSE06": {"broken": ["N133–H281"], "formed": ["N274–H281"]}, "barrier_eV": {"HSE06": 0.8, "HISS": 0.9, "r²SCAN": 0.76, "RPBE": 0.76}, "reverse_barrier_eV": {"HSE06": 0.51, "HISS": 0.64, "r²SCAN": 0.49, "RPBE": 0.42}, "reaction_energy_eV": {"HSE06": 0.29, "HISS": 0.26, "r²SCAN": 0.27, "RPBE": 0.34}, "agreement_of_the_functionals": {"spread_of_the_barrier": "0.14 eV, or 18% of HSE06's barrier", "all_give_the_reaction_energy_one_sign": true}, "paths": {"HSE06": {"distance_along_it_angstrom": [0.0, 0.36, 0.74, 1.1, 1.42, 1.72, 2.06], "uncorrected_energy_eV": [0.0, 0.04, 0.3, 0.8, 0.49, 0.33, 0.29], "lengths_angstrom": {"N133–H281": [1.02, 1.03, 1.08, 1.41, 1.78, 2.01, 2.18], "N274–H281": [2.17, 2.04, 1.75, 1.33, 1.08, 1.04, 1.03]}}, "r²SCAN": {"distance_along_it_angstrom": [0.0, 0.34, 0.72, 1.08, 1.41, 1.74, 2.02], "uncorrected_energy_eV": [0.0, 0.04, 0.28, 0.76, 0.46, 0.31, 0.28], "lengths_angstrom": {"N133–H281": [1.03, 1.03, 1.08, 1.42, 1.8, 2.05, 2.19], "N274–H281": [2.17, 2.04, 1.76, 1.34, 1.08, 1.04, 1.03]}}}, "hydrogen's_vibrations_in_r²SCAN": {"moving_atoms_with_all_others_held": ["H281"], "harmonic_modes_per_cm": {"start": [986, 1101, 3206], "top": ["1398i", 1380, 1428], "end": [835, 1126, 3184]}, "zero_point_energy_to_add_eV": {"barrier": {"H": -0.154, "D": -0.109}, "reverse_barrier": {"H": -0.145, "D": -0.102}, "reaction_energy": {"H": -0.009, "D": -0.007}}}, "rates": {"about": "Estimates as (kT/h) exp(−barrier/kT), with any zero-point term above, and with no entropy or tunnelling. They are for atoms that already lie as at that end, so the supply of a reactant isn't in them. A barrier under 0.15 eV has none, nor has a path with no top between its ends, or an end that is held or that lies over a dip. The isotope ratio is from the harmonic partition functions of the modes above. An error of 0.1 eV is a factor of 18 at 125 °C, and of 6 at 400 °C.", "forward at 125 °C": {"log10_per_second": {"HSE06": 4.7, "HISS": 3.5, "r²SCAN": 5.2, "RPBE": 5.2}, "spread_in_decades": 1.7, "rate_over_that_with_D_for_every_moving_H": 3.9}, "forward at 400 °C": {"log10_per_second": {"HSE06": 8.3, "HISS": 7.6, "r²SCAN": 8.6, "RPBE": 8.6}, "spread_in_decades": 1.0, "rate_over_that_with_D_for_every_moving_H": 2.4}, "reverse at 125 °C": {"log10_per_second": {"HSE06": 8.3, "HISS": 6.7, "r²SCAN": 8.6, "RPBE": 9.4}, "spread_in_decades": 2.7, "rate_over_that_with_D_for_every_moving_H": 3.7}, "reverse at 400 °C": {"log10_per_second": {"HSE06": 10.4, "HISS": 9.4, "r²SCAN": 10.6, "RPBE": 11.1}, "spread_in_decades": 1.7, "rate_over_that_with_D_for_every_moving_H": 2.3}}, "electrons_in_HSE06": {"gap of Si, eV": 1.13, "start": {"iao_charges": {"H281": 0.32, "N133": -0.91, "N274": -1.15}}, "top": {"iao_charges": {"H281": 0.29, "N133": -0.99, "N274": -1.03}}, "end": {"iao_charges": {"H281": 0.32, "N133": -1.12, "N274": -0.96}}}, "ends_in_HSE06": {"start": [{"atom": "H281", "bonds_angstrom": {"N133": 1.024}}, {"atom": "N133", "bonds_angstrom": {"H281": 1.024, "Si123": 1.818, "Si204": 1.875, "Si207": 1.883}, "bond_angles_degrees": [80.6, 105.1, 110.8, 114.1, 117.6, 122.3]}, {"atom": "N274", "bonds_angstrom": {"Si173": 1.748, "Si171": 1.749, "Si193": 1.81}, "bond_angles_degrees": [84.8, 112.8, 130.7]}], "end": [{"atom": "H281", "bonds_angstrom": {"N274": 1.027}}, {"atom": "N133", "bonds_angstrom": {"Si123": 1.74, "Si204": 1.785, "Si207": 1.799}, "bond_angles_degrees": [82.1, 105.7, 121.3]}, {"atom": "N274", "bonds_angstrom": {"H281": 1.027, "Si171": 1.811, "Si173": 1.835, "Si193": 1.943}, "bond_angles_degrees": [82.2, 104.4, 107.9, 112.1, 118.5, 130.9]}]}, "near_atoms_in_HSE06_angstrom": {"start": {"H281": [0.01, -0.24, -0.61], "N274": [0.54, 0.57, 1.33], "N133": [-0.6, -0.34, -1.43], "Si193": [1.14, 1.98, 0.36], "Si204": [-2.24, -1.11, -0.95], "Si207": [-1.73, 1.13, -1.75], "N279": [-1.87, 1.81, -0.21], "Si173": [1.41, -0.65, 2.23], "N245": [-2.54, -0.77, 0.72], "N240": [1.64, -1.92, 1.1], "Si171": [-0.17, 1.8, 2.36], "N234": [1.27, 2.03, -1.42], "Si180": [-2.47, 0.85, 1.12], "Si123": [0.2, -0.68, -3.03], "N224": [0.05, 3.04, 1.17], "N236": [-1.79, 1.41, 2.65], "N243": [-2.94, -0.01, -2.05], "N233": [2.62, 2.31, 1.09], "H124": [-0.89, -0.23, -3.89], "N256": [2.9, 0.09, 2.71], "N163": [0.49, -2.3, -3.27], "N161": [1.09, 2.04, 3.48], "Si208": [2.66, 1.82, 2.75]}, "top, those over 0.1 Å from the start": {"H281": [0.0, 0.0, 0.0], "N274": [0.5, 0.5, 1.13], "N133": [-0.54, -0.3, -1.27], "Si171": [-0.21, 1.72, 2.25], "Si123": [0.24, -0.68, -2.86], "H124": [-0.81, -0.22, -3.77], "N161": [1.04, 1.88, 3.38]}, "end, those over 0.1 Å from the start": {"H281": [-0.06, -0.01, 0.64], "Si193": [1.15, 2.05, 0.29], "Si204": [-2.15, -1.1, -1.0], "Si173": [1.46, -0.72, 2.3], "H124": [-0.81, -0.29, -3.97], "N161": [1.07, 1.94, 3.42]}}, "run_times": ["r²SCAN relaxation in our DFT code (280 atoms): 68 s on 16 vCPUs (AMD EPYC).", "r²SCAN single point with a search for lower states in our DFT code, 4 runs (280 atoms): 126 to 347 s each on 16 vCPUs (AMD EPYC, Intel Xeon).", "sketches of the reaction's routes from a model of springs: 5 s on 2 vCPUs (Intel Xeon).", "searches for saddles and their ends with a learned potential, and not DFT (280 atoms): 15 s on one shared H100.", "r²SCAN single point in our DFT code, 4 runs (280 atoms): 29 to 101 s each on 16 vCPUs (AMD EPYC, Intel Xeon).", "r²SCAN relaxation of a reaction's end in our DFT code, 2 runs (280 atoms): 78 to 84 s each on 16 vCPUs (AMD EPYC).", "r²SCAN elastic band in our DFT code (280 atoms): 932 s on 16 vCPUs (Intel Xeon).", "HSE06 relaxation in our DFT code (280 atoms): 313 s on 16 vCPUs (AMD EPYC).", "HSE06 single point with a search for lower states in our DFT code (280 atoms): 31 s on one H200.", "HSE06 relaxation of a reaction's end in our DFT code, 2 runs (280 atoms): 572 to 944 s each on 16 vCPUs (Intel Xeon).", "HSE06 elastic band in our DFT code (280 atoms): 1,238 s on 32 vCPUs (AMD EPYC).", "HSE06 single point with a search for lower states in our DFT code, 3 runs (280 atoms): 578 to 992 s each on 32 vCPUs (AMD EPYC, AMD EPYC 9755, Intel Xeon).", "HISS single point with a search for lower states in our DFT code, 3 runs (280 atoms): 674 to 1,165 s each on 32 vCPUs (AMD EPYC, AMD EPYC 9755, Intel Xeon).", "HISS single point with a search for lower states in our DFT code (280 atoms): 64 s on one H200.", "RPBE single point with a search for lower states in our DFT code, 4 runs (280 atoms): 93 to 295 s each on 16 vCPUs (AMD EPYC, Intel Xeon).", "r²SCAN displacements of hydrogen in our DFT code, 3 runs (280 atoms): 265 to 461 s each on 16 vCPUs (Intel Xeon)."]}